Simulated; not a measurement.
{"material": "amorphous Mg₀.₉La₀.₁O₀.₆₄N₀.₂₇ on Si", "family": "amorphous insulators on silicon, germanium and other cubic channels", "design": {"channel": "Si", "host": "Mg", "guest": "La", "share": 0.1, "nitrogen": 0.3}, "what": "one cell of amorphous Mg₀.₉La₀.₁O₀.₆₄N₀.₂₇", "formula": "La7Mg62N19O44", "method": "Quenched from the melt with the learned potential PET-MAD, which also gave the vibrations, and relaxed with its cell in r²SCAN (our DFT code). The gap with vibrations is from one snapshot, so its difference from the gap at rest is noisy. A gap is at Γ. It passes over one filled level for every 20 anions, and up to as many empty ones that are spread over fewer than ten atoms. The optical permittivity is from r²SCAN in VASP.", "check_against_measurements": {"summary": "This method failed its check, against internal photoemission from one group on 12 channels and photoemission from seven groups on silicon. Between channels, a change in the insulator's conduction edge over the channel's valence edge was 0.68 eV off (root mean square), where 0.5 was allowed and predicting no change gives 0.70. A change of insulator was 0.69 eV off for electrons, against 0.64, and 0.87 for holes, against 0.92. Without silica, both were about twice as far off as predicting no change. Against internal photoemission, the conduction edges of insulators other than silica lay 0.5 eV too low on silicon, on average, and 0.5 eV too high on germanium. Barriers for holes were 0.7 eV too high on average, and Al₂O₃'s and HfO₂'s on silicon 0.9 to 2.3 eV too high. Nine of the alloy channels weren't compared, SiGe among them. The channel's gap, which the barrier for electrons subtracts, is unchecked, as are the density, the permittivity and the bonds.", "properties": {}}, "caveats": ["By our own rule, a cell is partly crystallised if its cations' strongest Bragg peak is over half a perfect crystal's. Glassy ones have 0.15 to 0.4 of it, and some lie between.", "The hybrid's gaps of these glasses can miss those of real films by about 2 eV either way. Silica's is 9.9 eV against a measured 8.9 (Afanas'ev and Stesmans, 2000)."], "quench_ps": 13.8, "partly_crystallised": false, "density_g_cm3": 3.337, "optical_permittivity_zz": 3.875, "gap_ev": {"r2scan": 1.917, "hse06": 2.596, "dielectric_dependent_pbe0": 3.365, "dielectric_dependent_pbe0_with_vibrations": 3.246}, "cations": {"La": {"anions_around": 5.857, "median_bond_angstrom": 2.512}, "Mg": {"anions_around": 4.194, "median_bond_angstrom": 2.049}}, "largest_force_left_ev_angstrom": 0.028, "structure_from_learned_potential": {"lattice_angstrom": [[11.975, 0.0, 0.0], [0.0, 11.975, 0.0], [0.0, 0.0, 11.975]], "sites_fractional": [["Mg", 0.5937, 0.0008, 0.3154], ["O", 0.6008, 0.616, 0.3343], ["La", 0.8766, 0.6996, 0.9303], ["O", 0.1018, 0.4406, 0.796], ["O", 0.2717, 0.1629, 0.7517], ["O", 0.115, 0.7918, 0.3922], ["Mg", 0.0893, 0.8457, 0.9569], ["O", 0.5655, 0.4843, 0.8002], ["O", 0.8135, 0.0949, 0.8241], ["Mg", 0.8234, 0.217, 0.1604], ["Mg", 0.0703, 0.3737, 0.9489], ["O", 0.1267, 0.3165, 0.3149], ["Mg", 0.6578, 0.6153, 0.4953], ["Mg", 0.3042, 0.8058, 0.1048], ["Mg", 0.0533, 0.5951, 0.7493], ["Mg", 0.6384, 0.5372, 0.9443], ["La", 0.9951, 0.9399, 0.6804], ["N", 0.8529, 0.3313, 0.7177], ["N", 0.7797, 0.4313, 0.2342], ["Mg", 0.1551, 0.9478, 0.4336], ["O", 0.0422, 0.0719, 0.4353], ["Mg", 0.2791, 0.2767, 0.3631], ["La", 0.7201, 0.8996, 0.5264], ["Mg", 0.6548, 0.3632, 0.1165], ["Mg", 0.3701, 0.6416, 0.6288], ["O", 0.4417, 0.3117, 0.9265], ["Mg", 0.4838, 0.9492, 0.0032], ["Mg", 0.9238, 0.3436, 0.3019], ["N", 0.5722, 0.2062, 0.7438], ["O", 0.8101, 0.7313, 0.3238], ["O", 0.5101, 0.5703, 0.5719], ["Mg", 0.272, 0.0285, 0.6477], ["O", 0.7379, 0.6993, 0.1039], ["O", 0.6593, 0.3787, 0.5507], ["Mg", 0.3821, 0.8167, 0.3433], ["N", 0.632, 0.2027, 0.1774], ["N", 0.0394, 0.5478, 0.3194], ["N", 0.5535, 0.8624, 0.4034], ["O", 0.3672, 0.4088, 0.6909], ["Mg", 0.6982, 0.83, 0.7759], ["Mg", 0.8708, 0.4382, 0.0837], ["Mg", 0.6374, 0.7905, 0.0134], ["Mg", 0.4718, 0.924, 0.7451], ["O", 0.562, 0.5081, 0.096], ["Mg", 0.6853, 0.5702, 0.2008], ["Mg", 0.2633, 0.0429, 0.2018], ["Mg", 0.6875, 0.0509, 0.0951], ["Mg", 0.8577, 0.453, 0.8314], ["N", 0.1564, 0.3531, 0.5672], ["O", 0.2828, 0.1661, 0.4951], ["Mg", 0.1899, 0.7438, 0.531], ["N", 0.1695, 0.8928, 0.6233], ["O", 0.9324, 0.8753, 0.0339], ["O", 0.3189, 0.1985, 0.2109], ["Mg", 0.8432, 0.6824, 0.6182], ["Mg", 0.849, 0.228, 0.9145], ["Mg", 0.6484, 0.774, 0.2978], ["Mg", 0.2001, 0.7802, 0.7547], ["Mg", 0.8273, 0.425, 0.5708], ["O", 0.9634, 0.5124, 0.9707], ["O", 0.0202, 0.2232, 0.9179], ["Mg", 0.3931, 0.0503, 0.4477], ["N", 0.3471, 0.68, 0.2296], ["Mg", 0.9486, 0.8014, 0.3916], ["N", 0.6512, 0.9517, 0.9544], ["Mg", 0.5267, 0.4225, 0.6416], ["Mg", 0.6025, 0.3244, 0.8669], ["Mg", 0.9795, 0.066, 0.2856], ["O", 0.3691, 0.5722, 0.9523], ["Mg", 0.448, 0.6286, 0.0983], ["Mg", 0.4794, 0.2085, 0.2658], ["N", 0.2039, 0.6345, 0.6653], ["O", 0.6803, 0.9192, 0.2016], ["La", 0.1699, 0.6027, 0.9921], ["O", 0.266, 0.8119, 0.9045], ["O", 0.4514, 0.7501, 0.7337], ["N", 0.1896, 0.4078, 0.0702], ["O", 0.7701, 0.1429, 0.5608], ["O", 0.3409, 0.9644, 0.0836], ["N", 0.0316, 0.143, 0.661], ["N", 0.1359, 0.7581, 0.1064], ["N", 0.7441, 0.3839, 0.962], ["Mg", 0.4198, 0.1766, 0.8241], ["O", 0.6313, 0.9606, 0.6974], ["Mg", 0.8279, 0.9688, 0.9327], ["Mg", 0.8715, 0.5748, 0.3468], ["Mg", 0.7025, 0.2668, 0.6591], ["Mg", 0.0499, 0.8959, 0.1639], ["O", 0.8174, 0.569, 0.5026], ["N", 0.0977, 0.0667, 0.1615], ["O", 0.0656, 0.7225, 0.8532], ["O", 0.9353, 0.9126, 0.2749], ["O", 0.8896, 0.5945, 0.7489], ["La", 0.3694, 0.3633, 0.0997], ["Mg", 0.6526, 0.0668, 0.8199], ["O", 0.6638, 0.6904, 0.8757], ["Mg", 0.0152, 0.0872, 0.0166], ["O", 0.4135, 0.3698, 0.3121], ["N", 0.6818, 0.7397, 0.6212], ["Mg", 0.588, 0.6408, 0.7249], ["O", 0.8549, 0.8522, 0.8112], ["N", 0.423, 0.984, 0.5997], ["O", 0.4189, 0.0158, 0.8689], ["La", 0.4237, 0.5592, 0.3716], ["Mg", 0.1214, 0.1884, 0.5207], ["Mg", 0.4027, 0.7237, 0.8877], ["O", 0.9711, 0.3176, 0.1424], ["Mg", 0.8743, 0.1636, 0.6969], ["O", 0.2973, 0.9609, 0.3436], ["O", 0.8616, 0.1814, 0.3141], ["Mg", 0.4712, 0.829, 0.5479], ["O", 0.1108, 0.0005, 0.896], ["Mg", 0.0767, 0.4249, 0.4408], ["Mg", 0.1268, 0.2341, 0.1694], ["Mg", 0.0992, 0.4421, 0.2075], ["Mg", 0.2729, 0.9782, 0.931], ["Mg", 0.4068, 0.4506, 0.8444], ["Mg", 0.9094, 0.1691, 0.4746], ["N", 0.5413, 0.1345, 0.4099], ["Mg", 0.2131, 0.4682, 0.6708], ["Mg", 0.295, 0.2718, 0.6273], ["Mg", 0.1167, 0.1451, 0.8081], ["O", 0.9031, 0.8251, 0.5479], ["O", 0.8439, 0.1073, 0.0449], ["Mg", 0.1457, 0.6836, 0.2694], ["La", 0.6855, 0.2686, 0.387], ["O", 0.9231, 0.3397, 0.4655], ["O", 0.474, 0.7761, 0.0269], ["Mg", 0.8258, 0.8332, 0.1826], ["Mg", 0.5543, 0.0946, 0.6008], ["O", 0.3535, 0.7264, 0.4851], ["Mg", 0.0277, 0.3272, 0.6835]]}, "structure_after_r2scan": {"lattice_angstrom": [[12.28, -0.021, 0.13], [-0.021, 11.679, 0.277], [0.13, 0.277, 11.974]], "sites_fractional": [["Mg", 0.5964, 0.0177, 0.3078], ["O", 0.6025, 0.616, 0.3368], ["La", 0.879, 0.7113, 0.9258], ["O", 0.0893, 0.4388, 0.7922], ["O", 0.2724, 0.1611, 0.7487], ["O", 0.1125, 0.7827, 0.3967], ["Mg", 0.0955, 0.8496, 0.9536], ["O", 0.5632, 0.4832, 0.8069], ["O", 0.7831, 0.118, 0.8265], ["Mg", 0.8263, 0.2117, 0.1666], ["Mg", 0.0603, 0.3722, 0.9475], ["O", 0.1294, 0.3126, 0.3092], ["Mg", 0.6593, 0.6032, 0.4973], ["Mg", 0.3018, 0.8001, 0.1089], ["Mg", 0.0518, 0.6024, 0.7468], ["Mg", 0.6413, 0.5364, 0.9443], ["La", 0.9983, 0.9356, 0.6663], ["N", 0.8554, 0.3353, 0.7183], ["N", 0.7786, 0.4291, 0.2369], ["Mg", 0.1578, 0.9431, 0.4337], ["O", 0.0442, 0.0664, 0.4407], ["Mg", 0.2769, 0.2693, 0.3569], ["La", 0.713, 0.9157, 0.5229], ["Mg", 0.6563, 0.3612, 0.1223], ["Mg", 0.3721, 0.6262, 0.6356], ["O", 0.4407, 0.3057, 0.9331], ["Mg", 0.4845, 0.948, 0.0082], ["Mg", 0.9231, 0.3455, 0.3019], ["N", 0.5613, 0.2211, 0.7363], ["O", 0.8071, 0.7278, 0.3204], ["O", 0.5144, 0.5631, 0.5776], ["Mg", 0.2747, 0.0292, 0.6387], ["O", 0.7471, 0.7029, 0.0956], ["O", 0.6682, 0.3801, 0.5531], ["Mg", 0.3858, 0.8159, 0.3418], ["N", 0.6351, 0.1952, 0.19], ["N", 0.0322, 0.5444, 0.3119], ["N", 0.5433, 0.8728, 0.3969], ["O", 0.364, 0.4122, 0.6956], ["Mg", 0.6989, 0.8304, 0.7669], ["Mg", 0.8658, 0.4424, 0.0826], ["Mg", 0.6381, 0.7865, 0.0067], ["Mg", 0.4696, 0.9168, 0.745], ["O", 0.5683, 0.5105, 0.0986], ["Mg", 0.6874, 0.5749, 0.2026], ["Mg", 0.2647, 0.042, 0.199], ["Mg", 0.6889, 0.0521, 0.0971], ["Mg", 0.8588, 0.4602, 0.8263], ["N", 0.1589, 0.3557, 0.5647], ["O", 0.2818, 0.1596, 0.4964], ["Mg", 0.1983, 0.7384, 0.5317], ["N", 0.1711, 0.8938, 0.614], ["O", 0.9424, 0.8904, 0.0234], ["O", 0.3331, 0.1921, 0.2169], ["Mg", 0.8352, 0.6869, 0.6119], ["Mg", 0.8434, 0.2353, 0.9174], ["Mg", 0.6485, 0.7808, 0.3064], ["Mg", 0.2057, 0.7848, 0.7506], ["Mg", 0.8314, 0.4217, 0.5687], ["O", 0.9599, 0.5169, 0.9666], ["O", 0.0122, 0.2194, 0.9144], ["Mg", 0.3982, 0.0396, 0.4439], ["N", 0.35, 0.677, 0.2338], ["Mg", 0.9468, 0.7947, 0.3911], ["N", 0.6485, 0.9566, 0.9652], ["Mg", 0.5312, 0.4068, 0.6511], ["Mg", 0.6001, 0.3233, 0.8725], ["Mg", 0.9854, 0.061, 0.2905], ["O", 0.3672, 0.565, 0.9608], ["Mg", 0.4503, 0.6249, 0.1039], ["Mg", 0.4838, 0.2195, 0.2767], ["N", 0.2079, 0.6334, 0.675], ["O", 0.6939, 0.927, 0.2147], ["La", 0.1699, 0.603, 0.9821], ["O", 0.2707, 0.8098, 0.8985], ["O", 0.4513, 0.7396, 0.7352], ["N", 0.1824, 0.4016, 0.0631], ["O", 0.7801, 0.1391, 0.5666], ["O", 0.3393, 0.9613, 0.0809], ["N", 0.0295, 0.1428, 0.6634], ["N", 0.1382, 0.7535, 0.1038], ["N", 0.743, 0.3853, 0.9637], ["Mg", 0.4148, 0.1828, 0.8214], ["O", 0.6243, 0.9658, 0.7005], ["Mg", 0.8177, 0.9815, 0.9275], ["Mg", 0.869, 0.5719, 0.3438], ["Mg", 0.7085, 0.2596, 0.6674], ["Mg", 0.0534, 0.8927, 0.1607], ["O", 0.8197, 0.571, 0.5018], ["N", 0.1001, 0.0657, 0.1607], ["O", 0.0651, 0.7358, 0.8447], ["O", 0.9404, 0.9067, 0.2696], ["O", 0.892, 0.6096, 0.7469], ["La", 0.3598, 0.3621, 0.1004], ["Mg", 0.6317, 0.0676, 0.8252], ["O", 0.6669, 0.6918, 0.8711], ["Mg", 0.011, 0.0763, 0.0161], ["O", 0.4088, 0.3712, 0.3118], ["N", 0.6766, 0.7438, 0.6142], ["Mg", 0.5857, 0.6385, 0.7225], ["O", 0.8471, 0.87, 0.8054], ["N", 0.4217, 0.9764, 0.6003], ["O", 0.4304, 0.0172, 0.8671], ["La", 0.4271, 0.555, 0.3787], ["Mg", 0.1231, 0.1857, 0.523], ["Mg", 0.4035, 0.7191, 0.8907], ["O", 0.9678, 0.3213, 0.142], ["Mg", 0.8768, 0.162, 0.7057], ["O", 0.2964, 0.9572, 0.3439], ["O", 0.8675, 0.1766, 0.3199], ["Mg", 0.4744, 0.8206, 0.5476], ["O", 0.1253, 0.0056, 0.9005], ["Mg", 0.0781, 0.4224, 0.4344], ["Mg", 0.1149, 0.2361, 0.1614], ["Mg", 0.0932, 0.4429, 0.1997], ["Mg", 0.2815, 0.9796, 0.9264], ["Mg", 0.4079, 0.45, 0.8481], ["Mg", 0.9164, 0.1671, 0.4799], ["N", 0.5443, 0.1401, 0.4214], ["Mg", 0.2082, 0.4641, 0.6785], ["Mg", 0.2963, 0.2746, 0.6207], ["Mg", 0.1177, 0.1458, 0.8068], ["O", 0.8941, 0.834, 0.5403], ["O", 0.8415, 0.1094, 0.0462], ["Mg", 0.1436, 0.6788, 0.2716], ["La", 0.6931, 0.2668, 0.3949], ["O", 0.9296, 0.3392, 0.4658], ["O", 0.4771, 0.7721, 0.0229], ["Mg", 0.8268, 0.8353, 0.1829], ["Mg", 0.5388, 0.1015, 0.6031], ["O", 0.3564, 0.7184, 0.4884], ["Mg", 0.0242, 0.3294, 0.6803]]}, "run_times": ["r²SCAN and HSE06 on the channel's crystal in our DFT code (8 atoms): 26 s on 16 vCPUs (Intel Xeon).", "melt, quench and vibrations of the glass with PET-MAD, 6 runs (132 atoms): 1,288 to 1,425 s each on 4 vCPUs (Intel Xeon).", "r²SCAN relaxation of the glass in our DFT code, 6 runs (132 atoms): 103 to 543 s each on 16 vCPUs (AMD EPYC).", "levels of the glass in our DFT code, once with HSE06 and twice with dielectric-dependent PBE0, 6 runs (132 atoms): 415 to 891 s each on 16 vCPUs (AMD EPYC, Intel Xeon).", "melt and quench of the insulator on the channel with PET-MAD, 10 runs (253 atoms): 790 to 1,354 s each on 16 vCPUs (AMD EPYC, Intel Xeon).", "r²SCAN relaxation of the stack in our DFT code, 10 runs (253 atoms): 148 to 351 s each on 16 vCPUs (AMD EPYC)."]}